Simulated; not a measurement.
{"formula": "Y4Al2O9", "space_group": "P2_1/c", "property": "point defect", "of": {"defect": "O vacancy", "site": ["O", "4e", 0.0777, 0.506, 0.3932]}, "method": {"name": "HSE06 supercell at one k-point, with the atoms held where r²SCAN left them after a search in PBEsol, and corrected for its size", "program": "VASP 6.6.1, with our DFT code for the band gap and the permittivities, and pydefect 0.10.1 for the correction", "known_error": "Seven anion vacancies' levels were 0.5 eV from measured ones on average."}, "notes": ["The remaining notes are on the crystal's structure and ground state.", "The gap in r²SCAN is typically 20 to 30% too narrow, by our tests."], "caution": "Some of these results are doubtful; see the notes after them.", "values": {"host_band_gap_eV": 6.04, "stable_charges": [2, 1, 0], "further_charges_may_be_stable": true, "transition_levels": [{"charges": "+2/+1", "above_valence_band_eV": 3.57, "below_conduction_band_eV": 2.46}, {"charges": "+1/0", "above_valence_band_eV": 4.53, "below_conduction_band_eV": 1.5}]}, "structure": {"cell": {"a": 7.373, "b": 10.47, "c": 11.136, "beta": 108.53}, "sites": [["Y", "4e", 0.0232, 0.0956, 0.3064], ["Y", "4e", 0.1624, 0.621, 0.5845], ["Y", "4e", 0.3394, 0.1272, 0.9382], ["Y", "4e", 0.476, 0.6098, 0.2146], ["Al", "4e", 0.217, 0.1798, 0.6277], ["Al", "4e", 0.3459, 0.6777, 0.886], ["O", "4e", 0.0738, 0.2349, 0.4807], ["O", "4e", 0.0777, 0.506, 0.3932], ["O", "4e", 0.2115, 0.0171, 0.653], ["O", "4e", 0.2107, 0.7366, 0.2526], ["O", "4e", 0.2309, 0.2387, 0.2687], ["O", "4e", 0.304, 0.5185, 0.8389], ["O", "4e", 0.3628, 0.731, 0.0378], ["O", "4e", 0.4334, 0.2391, 0.6163], ["O", "4e", 0.436, 0.5074, 0.608]], "relaxed_in": "r²SCAN", "starting_structure": "a measured one from the Crystallography Open Database"}, "ground_state": {"method": "r²SCAN", "program": "our DFT code", "energy_above_hull_meV_per_atom": 20, "magnetic_order": "none"}, "notes_on_the_results": {"notes": ["Charges from +2 to 0 were calculated, in a supercell of 120 atoms whose images lie 11.2 Å apart. There, at one mean-value k-point, away from Γ, VASP relaxed eight defect structures with PBEsol, and then, with r²SCAN, the best at each charge that the defect held. A relaxation stops, often at its first step in the second functional, once it is predicted to gain under 4 meV more in the first or 8 meV in the second, and that gain is counted. One that runs out of steps may have up to 50 meV left. The size correction (after Kumagai and Oba) uses a static permittivity of 11.9 to 15.7 by axis. Of three sites it is on the one that is lowest at a charge of +2, by 0.56 and 0.57 eV in PBEsol. Its other charges were started only there, and on another site its levels may differ. Of the nine sites that O has, only three were calculated.", "VASP then ran HSE06 on three of the defect's structures and on the perfect cell, with the atoms held. Those are the states that were stable in r²SCAN or might become so, and the hybrid hasn't tested any other charge. The valence-band top is the perfect cell's highest level, moved by r²SCAN's step from its k-point to the true top, and the gap of 6.0 eV is HSE06's by our DFT code.", "As the Fermi level rises through the gap, the defect's charge seems to go from +2 to +1, then 0. (+2/+1) lies 3.57 eV above the valence-band top and 2.46 eV below the conduction-band bottom. (+1/0) lies 4.53 eV above the valence-band top and 1.50 eV below the conduction-band bottom. No negative state was found to be stable in the gap.", "Counting from the valence-band top, the study from r²SCAN's energies, in the same gap, has (+2/+1) at 3.53 eV; (+1/0) at 4.59 eV.", "At a charge of +2, its 4 nearest Y (at first 2.29 to 2.35 Å away) move about 0.3 Å outwards. At a charge of +1, with one unpaired electron and 79% of the atoms' spin on four Y, its 4 nearest Y (at first 2.29 to 2.35 Å away) move about 0.15 Å outwards. At a charge of 0, its 4 nearest Y (at first 2.29 to 2.35 Å away) move about 0.05 Å outwards.", "No run was made at a negative charge, since the search stops where PBEsol shows no level of the defect's own for more electrons, so such a state isn't ruled out.", "The study in r²SCAN has these doubts, which the hybrid hasn't tested. A separate search, for the crystal's neutral vacancies, which our DFT code relaxed from a learned potential's guesses, found this defect lower, with a formation energy at the valence-band top of 0.54 eV at a charge of 0, though perhaps on another site. So a stable charge or a level may be missing or wrong here.", "HSE06 often makes so wide a gap too narrow, by a few tenths of an eV or, in the widest, by over 2 eV, so levels may lie further from one edge or both than is given, and one just inside the true gap may be missed."]}, "run_times": {"this_property": ["Our DFT code, r²SCAN single point (60 atoms, 12 k-points): 19 s on 4 vCPUs (AMD EPYC 9R45).", "Our DFT code, HSE06 single point with band energies (60 atoms, 6 k-points, bands at 1 k-point): 3.1 min on 32 vCPUs (AMD EPYC).", "Our DFT code, r²SCAN single point with band energies (60 atoms, 24 k-points, bands at 4 k-points): 19 s on 16 vCPUs (AMD EPYC).", "Our DFT code, r²SCAN DFPT Γ-point phonons, permittivity and Born charges with their ground state (60 atoms, 12 k-points, further k-points of its own for the field's response): 4.7 min on 16 vCPUs (AMD EPYC).", "pydefect, finite-size charge corrections, 10 runs: 2 to 4 s each on 4 vCPUs, summing to 25 s.", "Its runs, timed or not, include those on the perfect crystal, and the semilocal search for the defect's structures."]}}